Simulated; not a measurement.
{"formula": "Na3CeSb2Te6", "space_group": "C2/m", "property": "Bader charges", "method": {"name": "r²SCAN+rVV10, with Bader's analysis of the density", "program": "our DFT code", "known_error": "In our tests on over 100 crystals, our DFT code's and VASP's mean charges of an element differed by 0.01 e in the median, and by about 0.3 e at most, in perchlorates, where our DFT code's match a calculation with all the electrons."}, "notes": ["A Bader charge is not an oxidation state: in a salt it's usually smaller, and in an alloy it also counts how the atoms share the space.", "Our own script averages the atoms' charges, and gives any maximum of the density on a bond between two like atoms of a non-metal or metalloid to those atoms.", "The values leave out spin–orbit coupling.", "The remaining notes are on the crystal's structure and ground state.", "r²SCAN leaves the 4f electron of trivalent Ce at the Fermi level, which can make an insulator a metal. A partly filled 4f shell has several states in r²SCAN, and a calculation can end in one that is up to 0.1 eV per atom above the lowest.", "r²SCAN+rVV10 can choose the wrong magnetic order, or give one to a crystal that really has none."], "caution": "The crystal's structure or ground state is in some doubt; see the notes after the results.", "structure": {"cell": {"a": 7.722, "b": 13.386, "c": 7.858, "beta": 109.14}, "sites": [["Na", "2a", 0, 0, 0], ["Na", "4g", 0, 0.3338, 0], ["Ce", "2d", 0, 0.5, 0.5], ["Sb", "4h", 0, 0.1674, 0.5], ["Te", "4i", 0.2353, 0, 0.7379], ["Te", "8j", 0.2509, 0.3274, 0.7364]], "relaxed_in": "r²SCAN+rVV10", "starting_structure": "a calculated one from the Alexandria database"}, "values": {"mean_charges_e": {"Na": 0.85, "Ce": 1.69, "Sb": 0.74, "Te": -0.95}, "mean_basin_volumes_Å3": {"Na": 10.3, "Ce": 22.9, "Sb": 25.0, "Te": 46.7}}, "ground_state": {"method": "r²SCAN+rVV10", "program": "our DFT code", "energy_above_hull_meV_per_atom": 8, "magnetic_order": "antiferromagnetic", "kind_of_order_is_decided_in_this_method": false}, "notes_on_the_results": {"notes": ["The remaining notes are on the crystal's structure and ground state.", "The magnetic order is undecided, since the states that were compared may fill their orbitals differently.", "Beside the open 4f shell of trivalent Ce, the gap in r²SCAN+rVV10 usually opens at the 4f levels, and one of this size was typically a third of HSE06's in our tests."]}, "run_times": {"this_property": ["Our DFT code, r²SCAN+rVV10 single point with Bader charges (24 atoms, 48 k-points, spin-polarised): 23 min on 16 vCPUs (Intel Xeon)."]}}